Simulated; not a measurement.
{"formula": "YPd8Pt4", "space_group": "I4/mmm", "property": "relaxed structure and formation energy", "method": {"name": "r²SCAN", "program": "dft", "known_error": "On alloys and other crystals with few anions or none in our tests, it missed measured formation enthalpies by 0.05 eV per atom and volumes by 1.5% on average. Its competing phases and elements may have used any of our builds. Put on one zero, their energies agreed within 0.13 meV per atom in nine of ten, but about one magnetic run in fifty ended in another state."}, "notes": ["A learned potential took the relaxation's first steps, and DFT finished it. No distortion of lower symmetry was looked for, except any that an order of spins or orbitals brings, so the crystal may be unstable against one.", "The values with spin–orbit coupling rest on a further run, with no atom moved. All the others leave it out.", "The hull is built from a list of measured and predicted phases of these elements, in the same method. Most of those were relaxed by a learned potential and then loosely by DFT, which in a few left the potential's cell as it was.", "In our tests the cohesive energies of 22 transition metals missed by 0.4 eV per atom on average, and a compound carries its elements' errors in proportion.", "The states at the Fermi level are averaged over about 0.1 eV.", "A label such as Pd1 counts that element's sites, in the structure's order.", "The formation energy is relative to hcp Y (ferromagnetic in r²SCAN, unlike the real metal; the moments lower that metal by about 40 meV per Y atom), fcc Pd (ferromagnetic in r²SCAN, unlike the real metal; the moments lower that metal by about 10 meV per Pd atom) and fcc Pt.", "Our list of phases has no other structure of this formula, so none was compared."], "values": {"formation_energy_eV_per_atom": -0.294, "energy_above_hull_meV_per_atom": 55, "cohesive_energy_eV_per_atom": 4.88, "band_gap_eV": 0.0, "states_at_fermi_level_per_eV_per_atom": 1.06, "unenhanced_sommerfeld_coefficient_mJ_per_K2_per_mol_of_atoms": 2.49, "density_g_per_cm3": 13.33, "volume_Å3_per_atom": 16.49, "magnetic_order": "none", "formation_energy_with_spin_orbit_eV_per_atom": -0.294, "band_gap_with_spin_orbit_eV": 0.0, "states_at_fermi_level_with_spin_orbit_per_eV_per_atom": 1.02, "dimensions_of_bonding": 3, "is_polar": false, "nearest_neighbours_Å": {"Pd–Pt": 2.63, "Y–Pd": 3.12}, "neighbours": {"Y": "12 Pd (4 at 3.12 and 8 at 3.28 Å) and 8 Pt at 3.45 Å", "Pd1": "4 Pt at 2.75 Å, 9 Pd (5 at 2.79 to 2.91 and 4 at 3.29 Å) and 1 Y at 3.12 Å", "Pd2": "4 Pt at 2.63 Å, 6 Pd (2 at 2.77, 2 at 2.88 and 2 at 2.91 Å) and 2 Y at 3.28 Å [distorted icosahedron]", "Pt": "8 Pd (4 at 2.63 and 4 at 2.75 Å), 2 Pt at 2.63 Å and 2 Y at 3.45 Å [icosahedron]"}, "lowest_mixture_of_other_formulas": [{"formula": "Pd", "share_of_atoms": 0.538}, {"formula": "YPdPt4", "space_group": "F-43m", "share_of_atoms": 0.462, "formation_energy_eV_per_atom": -0.756, "structure_is_from": "OQMD"}], "energy_above_that_mixture_meV_per_atom": 55}, "structure": {"cell": {"a": 9.025, "c": 5.265}, "sites": [["Y", "2a", 0, 0, 0], ["Pd", "8i", 0.3454, 0, 0], ["Pd", "8j", 0.2832, 0.5, 0], ["Pt", "8f", 0.25, 0.25, 0.25]], "relaxed_in": "r²SCAN", "before_relaxation": {"source": "a calculated one from the Alexandria database", "space_group": "I4/mmm", "cell": {"a": 9.117, "c": 5.301}, "sites": [["Y", "2a", 0, 0, 0], ["Pd", "8i", 0.3456, 0, 0], ["Pd", "8j", 0.2834, 0.5, 0], ["Pt", "8f", 0.25, 0.25, 0.25]]}}, "notes_on_the_results": {"notes": ["No lower state came from starting with parallel or opposed spins."]}, "run_times": {"relaxation_and_ground_state": ["The learned potential PET-MAD, first guess at the structure, which DFT may not use (13 atoms): 12 s on 4 vCPUs (Intel Xeon).", "r²SCAN single point, 15 runs (13 atoms): from 14 s (160 k-points, light settings) to 37 s (500 k-points) on 4 vCPUs, summing to 5.8 min.", "r²SCAN single point, 6 runs (spin-polarised, light settings): from 11 s (13 atoms, 160 k-points) to 47 s (26 atoms, 96 k-points) on 16 vCPUs (Intel Xeon), summing to 2.8 min.", "r²SCAN relaxation (13 atoms, 160 k-points, 6 steps): 8 s on 16 vCPUs (Intel Xeon).", "r²SCAN single point with band energies (13 atoms, 256 k-points, bands at 140 k-points): 15 s on 16 vCPUs (Intel Xeon).", "r²SCAN single point with density of states (13 atoms, 6×6×6 k-mesh, 12×12×12 k-mesh for the density of states): 11 s on 16 vCPUs (Intel Xeon).", "r²SCAN+SOC single point with density of states (13 atoms, 6×6×6 k-mesh, 12×12×12 k-mesh for the density of states): 67 s on 16 vCPUs (Intel Xeon).", "Together these used 95 vCPU-minutes."]}}